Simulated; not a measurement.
{"formula": "ZnMnAl4Se8", "space_group": "P-4", "property": "refractive index and optical absorption", "method": {"name": "r²SCAN+rVV10 by independent particles, moved to HSE06's gap, without excitons, local fields, phonons or spin–orbit coupling", "program": "dft", "known_error": "We have no test on magnets, and in our tests on 54 other crystals with direct gaps over 1.2 eV, it missed the refractive index measured below the gap by 3% on average."}, "notes": ["In a magnet one shift for all transitions is crude, and those within an ion's own shell, which colour many such crystals, are missing.", "The onsets share the error of HSE06's gap. In our tests on eight chalcogenides of divalent manganese, HSE06 missed the measured gap by 0.3 eV on average, and was about 1 eV too narrow in the one oxide.", "The remaining notes are on the crystal's structure and ground state.", "Without a U, the gap in r²SCAN+rVV10 of a compound with moments on an open d shell can be several times too narrow.", "r²SCAN+rVV10 can choose the wrong magnetic order, or give one to a crystal that really has none."], "caution": "Some of these results are doubtful; see the notes after them.", "structure": {"cell": {"a": 5.595, "c": 10.819}, "sites": [["Zn", "1a", 0, 0, 0], ["Mn", "1d", 0.5, 0.5, 0.5], ["Al", "1b", 0, 0, 0.5], ["Al", "1c", 0.5, 0.5, 0], ["Al", "2g", 0, 0.5, 0.2479], ["Se", "4h", 0.2334, 0.2468, 0.6348], ["Se", "4h", 0.2481, 0.7372, 0.8689]], "relaxed_in": "r²SCAN+rVV10", "starting_structure": "a calculated one, made by putting other elements into a structure from the Materials Project or the Crystallography Open Database and relaxing it with the learned potential PET-OMat"}, "values": {"refractive_index_at_long_wavelengths": 2.35, "electronic_permittivity": 5.54, "refractive_index_at_589_nm": 2.46, "refractive_index_at_589_nm_by_polarisation": {"across c": 2.47, "along c": 2.46}, "birefringence_at_long_wavelengths": 0.007, "birefringence_at_589_nm": 0.007, "abbe_number": 17, "onset_of_direct_absorption_at_1_per_μm_eV": 3.41, "onset_above_band_gap_eV": 0.09, "onset_of_direct_absorption_at_10_per_μm_eV": 4.15, "direct_absorption_at_589_nm_per_μm": 0, "efficiency_of_an_ideal_solar_cell_0.5_μm_thick_by_direct_absorption_percent": 1.6}, "ground_state": {"method": "r²SCAN+rVV10", "program": "dft", "energy_above_hull_meV_per_atom": 1, "magnetic_order": "antiferromagnetic"}, "notes_on_the_results": {"notes": ["Every transition is moved up by 0.69 eV, which makes the least direct gap 3.33 eV, as in HSE06. That is also its band gap, to within 0.02 eV.", "The transition across r²SCAN+rVV10's least direct gap is weak: its Kane energy 2|p|²/m is 0.80 eV, as a mean over polarisations (0.00 across c and 2.4 along c). The first transition at that point whose mean Kane energy is 1 eV or more lies 0.08 eV higher.", "Some polarisation reaches 1 per μm at 3.37 eV, and at 3.46 eV all of them do, a spread of 0.09 eV. By axis, it is first reached at 3.43 eV across c and 3.37 eV along c.", "Up to 10 eV, the mean ε₂, smoothed, has a peak of 11 at 6.9 eV.", "The order of its spins splits polarisations that the given structure makes alike, so the spread of the onsets is unsure, and the birefringence may owe something to that order."]}, "run_times": {"this_property": ["HSE06 single point with band energies (28 atoms, 12 k-points, bands at 5 k-points, spin-polarised): 2.5 min on 32 vCPUs (AMD EPYC).", "r²SCAN+rVV10 single point with independent-particle optics, 2 runs (28 atoms, 64 k-points, spin-polarised): 2.3 min (1 k-point for the optics, 65 empty bands) and 49 min (134 empty bands) on 16 vCPUs (AMD EPYC).", "Together these used 15 vCPU-hours."]}}